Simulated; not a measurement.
{"formula": "BaCuZnSn2", "space_group": "I-4m2", "property": "Mössbauer parameters", "of": {"nucleus": "119Sn"}, "method": {"name": "r²SCAN", "program": "dft", "known_error": "In our tests its isomer shifts missed 27 measured ones by 0.12 mm/s on average, and its splittings were typically a quarter off, and too large for tin(II)."}, "notes": ["The parameters are for atoms at rest. Velocities are for the γ ray of 23.87 keV. The splitting has the sign of eQVzz, for the excited level's tabulated quadrupole moment Q of −132 mb (Stone, IAEA, INDC(NDS)-0833, 2021).", "The isomer shift is against CaSnO₃ or SnO₂, from the density at the nucleus by a straight line that is fitted to the measured shifts of 27 sites. How well it ranks similar crystals hasn't been tested.", "Spin–orbit coupling is left out, which can move the gradients at and beside Sn. In our tests it moved some heavy elements' by next to nothing, and Bi's in Bi₂Se₃ by over half."], "values": {"sites": {"Sn": {"isomer_shift_mm_per_s": 1.94, "quadrupole_splitting_mm_per_s": -0.92, "Vzz_1e21_V_per_m2": 10.9, "asymmetry": 0.31, "Vzz_axis": "along c (towards a neighbouring Sn)"}}}, "structure": {"cell": {"a": 4.672, "c": 11.349}, "sites": [["Ba", "2a", 0, 0, 0], ["Cu", "2c", 0, 0.5, 0.25], ["Zn", "2d", 0, 0.5, 0.75], ["Sn", "4e", 0, 0, 0.3695]], "relaxed_in": "r²SCAN", "starting_structure": "a calculated one from the Alexandria database"}, "ground_state": {"method": "r²SCAN", "program": "dft", "energy_above_hull_meV_per_atom": 60, "magnetic_order": "none"}, "notes_on_the_results": {"notes": ["By Löwdin's projections, Sn's valence shell holds 1.49 s and 3.24 p electrons, of which the p orbital along the axis of Vzz holds 0.94 electrons, and the two across it 1.15 each on average. These counts move charge from anions to cations, so they compare only between sites with like neighbours, and to about 0.03 electron. In our tests such counts followed large changes of a gradient, but not always those of about 10%. In a few test crystals an s electron was worth about +3.6 mm/s of shift, and a p electron −0.4."]}, "run_times": {"this_property": ["r²SCAN single point with electric field gradients, 2 runs (5 atoms): 32 s (1,600 k-points) and 56 s (3,200 k-points) on 4 vCPUs (AMD EPYC).", "r²SCAN single point (5 atoms, 864 k-points): 29 s on 4 vCPUs (AMD EPYC).", "Together these used 7.8 vCPU-minutes."]}}